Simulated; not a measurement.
{"formula": "Ag2HgSnTe2Se2", "space_group": "C2", "property": "band gap under pressure", "method": {"name": "r²SCAN+rVV10, from cells of slightly less and more volume with the shape and atoms relaxed, at 0 K", "program": "dft", "known_error": "In our tests of r²SCAN on nine mostly stiff crystals without moments, the gap's dE/d ln V was on average 1.0 eV from the measured one and its dE/dP 7 meV per GPa, though a soft crystal's error per GPa can be many times that."}, "notes": ["The remaining notes are on the crystal's structure and ground state.", "r²SCAN+rVV10 puts Cu's and Ag's filled d levels too high, so such a compound's gap is typically 0.6 to 1.1 eV too narrow, and can close.", "With spin–orbit coupling a gap in r²SCAN+rVV10 is usually too narrow, so it needn't be nearer the real one than the gap without."], "caution": "Some of these results are doubtful; see the notes after them.", "structure": {"cell": {"a": 13.925, "b": 6.21, "c": 6.183, "beta": 115.49}, "sites": [["Ag", "4c", 0.2481, 0, 0.2864], ["Hg", "2a", 0, 0.5553, 0], ["Sn", "2b", 0, 0.0563, 0.5], ["Te", "4c", 0.1365, 0.7861, 0.8611], ["Se", "4c", 0.1193, 0.272, 0.3586]], "relaxed_in": "r²SCAN+rVV10", "starting_structure": "a calculated one from the Open Quantum Materials Database"}, "values": {"gap_slope_with_pressure_meV_per_GPa": null, "gap_slope_with_log_volume_eV": null, "least_direct_gap_slope_with_log_volume_eV": null, "hydrostatic_bulk_modulus_GPa": 36.1}, "ground_state": {"method": "r²SCAN+rVV10", "program": "dft", "energy_above_hull_meV_per_atom": 39, "band_gap_eV": 0.12, "band_gap_with_spin_orbit_eV": 0.0, "magnetic_order": "none"}, "notes_on_the_results": {"notes": ["With 1% less and more volume (steps of 0.01 in ln V), and the shape and atoms relaxed, the pressure changes by +0.35 and −0.37 GPa, which is a bulk modulus of 36.1 GPa. Each 1% of volume changes a by 0.41%, b by 0.29% and c by 0.35%, and the angles too.", "The r²SCAN+rVV10 gap changes by +45 meV when squeezed and by −34 meV when stretched. Those make no single slope. The squeezed side alone gives a dE/d ln V of −4.48 eV and the stretched side −3.37, and neither counts as a result.", "The least direct gap changes by +45 meV when squeezed and by −34 meV when stretched. Those make no single slope. The squeezed side alone gives a dE/d ln V of −4.48 eV and the stretched side −3.37, and neither counts as a result.", "Spin–orbit coupling closes the gap in r²SCAN+rVV10, so these values, which leave it out, may be far off."]}, "run_times": {"this_property": ["r²SCAN+rVV10 relaxation in a fixed cell, 9 runs (8 atoms, 144 k-points): from 15 s (1 step) to 2.5 min (7 steps) on 16 vCPUs, summing to 12 min.", "r²SCAN+rVV10 single point with band energies, 3 runs (8 atoms): from 18 s (96 k-points, bands at 141 k-points) to 46 s (144 k-points, bands at 261 k-points) on 16 vCPUs (AMD EPYC), summing to 89 s.", "Together these used 3.5 vCPU-hours."]}}